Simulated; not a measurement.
{"formula": "C13H18ClNO2S", "space_group": "P-1", "property": "spin–orbit splittings at the band edges", "method": {"name": "r²SCAN with spin–orbit coupling", "program": "dft", "known_error": "In our tests on 11 semiconductors with no atom heavier than tellurium, r²SCAN's split-off energies were typically 5% under the measured ones (in Carrier and Wei, arXiv:cond-mat/0403409), while its gaps are usually too narrow, and its spin splittings have had only one test against measurement (Sakano et al., arXiv:1205.3005)."}, "notes": ["The bands, and so the gap, were made self-consistent with spin–orbit coupling, with no atom moved.", "The crystal has an inversion, which with time reversal keeps every level twofold, so no band's spins are split.", "Coordinates of k are in the reciprocal axes of the conventional cell.", "The remaining notes are on the crystal's structure and ground state.", "In a crystal of molecules, the gap in r²SCAN+rVV10 was typically 35 to 45% narrower than by G₀W₀ in our tests."], "values": {"r²SCAN_gap_without_the_coupling_eV": 4.29, "r²SCAN_gap_with_the_coupling_eV": 4.29, "valence_top_at": "near k = (0.5, 0.33, 0.25)", "conduction_bottom_at": "zone-boundary point k = (0.5, 0.5, 0)", "valence_spin_splitting_meV": 0, "valence_spin_splitting_coefficient_α_eV_Å": 0, "conduction_spin_splitting_meV": 0, "conduction_spin_splitting_coefficient_α_eV_Å": 0}, "structure": {"cell": {"a": 6.572, "b": 9.551, "c": 11.087, "alpha": 78.38, "beta": 81.93, "gamma": 73.28}, "sites": [["C", "2i", -0.0197, 0.2715, 0.3101], ["C", "2i", 0.0229, 0.8058, 0.1583], ["C", "2i", 0.0522, 0.1037, 0.7516], ["C", "2i", 0.085, 0.2982, 0.8483], ["C", "2i", 0.0777, 0.2612, 0.1779], ["C", "2i", 0.1001, 0.3441, 0.3766], ["C", "2i", 0.2166, 0.8207, 0.0732], ["C", "2i", 0.229, 0.1157, 0.6705], ["C", "2i", 0.2602, 0.3146, 0.766], ["C", "2i", 0.3151, 0.1811, 0.1741], ["C", "2i", 0.3316, 0.2229, 0.6774], ["C", "2i", 0.3366, 0.2631, 0.3724], ["C", "2i", 0.4372, 0.2509, 0.2408], ["H", "2i", 0.0154, 0.8397, 0.6376], ["H", "2i", 0.0319, 0.9757, 0.2568], ["H", "2i", -0.005, 0.2042, 0.133], ["H", "2i", 0.0351, 0.3431, 0.473], ["H", "2i", 0.0286, 0.3695, 0.9175], ["H", "2i", 0.0562, 0.3732, 0.124], ["H", "2i", 0.0826, 0.4602, 0.3334], ["H", "2i", 0.1874, 0.6662, 0.6895], ["H", "2i", 0.1892, 0.9305, 0.0149], ["H", "2i", 0.2646, 0.737, 0.0134], ["H", "2i", 0.2843, 0.0434, 0.602], ["H", "2i", 0.3503, 0.8082, 0.1268], ["H", "2i", 0.3409, 0.3975, 0.7704], ["H", "2i", 0.3377, 0.066, 0.2218], ["H", "2i", 0.3561, 0.1477, 0.418], ["H", "2i", 0.3859, 0.1775, 0.0791], ["H", "2i", 0.3952, 0.8109, 0.7574], ["H", "2i", 0.4043, 0.4432, 0.4293], ["O", "2i", 0.3284, 0.9015, 0.4494], ["O", "2i", 0.3534, 0.6559, 0.3943], ["N", "2i", 0.4537, 0.3303, 0.437], ["S", "2i", 0.453, 0.7545, 0.4323], ["Cl", "2i", 0.4444, 0.4335, 0.1547]], "relaxed_in": "r²SCAN+rVV10", "starting_structure": "a measured one from the Crystallography Open Database"}, "ground_state": {"method": "r²SCAN+rVV10", "program": "dft", "energy_above_hull_meV_per_atom": 173, "magnetic_order": "none"}, "notes_on_the_results": {"notes": ["Without the coupling, neither edge is a threefold level that lies clear of the other bands, so no split-off energy is given.", "The remaining notes are on the crystal's structure and ground state.", "Its volume ends 8% smaller than in the measured structure from which it began. The calculation leaves out thermal and zero-point expansion."]}, "run_times": {"this_property": ["r²SCAN single point, 2 runs (72 atoms): 13 s (18 k-points) and 16 s (72 k-points) on 16 vCPUs.", "r²SCAN single point with band energies, 3 runs (72 atoms, 18 k-points): from 18 s (bands at 15 k-points) to 37 s (bands at 95 k-points) on 16 vCPUs (Intel Xeon), summing to 88 s.", "r²SCAN+SOC single point with band energies (72 atoms, 18 k-points, with a search for the band edges over many further k-points): 37 s on 16 vCPUs (Intel Xeon).", "Together these used 41 vCPU-minutes."]}}